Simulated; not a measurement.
{"formula": "Y3ZnN", "space_group": "Pnma", "property": "vacancy", "of": {"defect": "Y vacancy", "site": ["Y", "8d", 0.2365, 0.041, 0.7358], "charge": 0}, "method": {"name": "r²SCAN supercell, relaxed in a fixed cell", "program": "dft", "known_error": "In 25 pure metals the vacancy's energy was 0.3 eV from the measured one on average and up to 1.1 eV off; no alloy or metallic compound was checked, and of magnetic compounds only two oxides, whose O vacancies were 0.3 and 0.9 eV too high."}, "notes": ["It is in a supercell of 60 atoms that repeats every 9.5 Å.", "Its cell was run without spin, so no moment was looked for.", "In the compound the chemical potential of Y is at most its element's, and wherever it is lower, the vacancy costs less by as much.", "An element's sites are numbered in the order in which the structure lists them."], "caution": "The crystal's structure or ground state is in some doubt; see the notes after the results.", "structure": {"cell": {"a": 6.754, "b": 9.478, "c": 6.641}, "sites": [["Y", "4c", 0.0068, 0.25, 0.0819], ["Y", "8d", 0.2365, 0.041, 0.7358], ["Zn", "4c", 0.4854, 0.25, 0.9876], ["N", "4a", 0, 0, 0]], "relaxed_in": "r²SCAN", "starting_structure": "a calculated one from the Alexandria database"}, "values": {"formation_energy_with_its_atom_put_in_its_element_eV": 2.68, "the_same_with_no_atom_moved_eV": 3.67, "element_as": "hcp Y (space group P6_3/mmc, ferromagnetic in r²SCAN, unlike the real metal; the moments lower that metal by about 40 meV per Y atom)", "change_of_net_moment_muB": null}, "ground_state": {"method": "r²SCAN", "program": "dft", "energy_above_hull_meV_per_atom": 0, "magnetic_order": "none"}, "notes_on_the_results": {"notes": ["Of the sites that DFT relaxed, the cheapest is Y2.", "Relaxing moves the nearest atoms: 2 N by 0.09 Å outwards.", "A learned potential (PET-OMat) gave DFT its first guesses, and found no other low minimum by pushing the atoms around this vacancy. From the undistorted crystal, DFT reached the same energy. Also relaxed: Y1, 0.16 eV higher (its largest move is Y's 0.33 Å and its shortest new contact is Y–Zn at 3.37 Å).", "The remaining notes are on the crystal's structure and ground state.", "The ground state's bands, in r²SCAN, touch or overlap only slightly, and that functional can close a real gap."]}, "run_times": {"this_property": ["The learned potential PET-OMat, relaxations of a supercell with a vacancy (59 atoms, 2 defect positions): 27 s on 16 vCPUs (Intel Xeon).", "r²SCAN relaxation in a fixed cell, 5 runs (12 k-points): from 63 s (60 atoms, 5 steps) to 1.8 min (59 atoms, 7 steps) on 16 vCPUs (Intel Xeon), summing to 6.5 min.", "r²SCAN single point, 2 runs (20 atoms): 26 s (36 k-points) and 5.5 min (360 k-points) on 4 vCPUs (Intel Xeon).", "r²SCAN single point, 5 runs: from 31 s (59 atoms, 12 k-points) to 5.7 min (59 atoms, 120 k-points) on 16 vCPUs (Intel Xeon), summing to 15 min.", "Together these used 6.1 vCPU-hours.", "Its runs, timed or not, include those on the perfect crystal, but not any shared ones behind its element's energy."]}}